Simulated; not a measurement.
{"formula": "Mg6Pd", "space_group": "Cmcm", "property": "orbital make-up of the electronic states", "method": {"name": "r²SCAN, with Löwdin's projections of the states", "program": "our DFT code", "known_error": "In our tests on 61 crystals, our DFT code and VASP agreed within 0.05 eV on a centre and 1 point on a share nine times in ten, but another choice of orbitals often changes a share by 10 to 60% of itself, and typically moves a centre by 0.1 eV, or by 0.3 for an early metal's d and 0.7 for a metal's p."}, "notes": ["Our DFT code projects the states on free atoms' orbitals, made orthogonal by Löwdin's method, and our own script averages over energy, so counts and shares are approximate.", "A shell's centre is the mean energy of the middle 80% of its filled states, over all its element's atoms, and its marks are the means around their 10% and 90% points. Its count includes its share of the bonds, so a formally empty shell has one too.", "Energies are from the Fermi level, and states are counted down to −12 eV. A shell may have gaps between its marks, so its centre is a mean and needn't be a level. Weight in a distant band can pull a mark far out, and the centre too.", "Densities of states are of both spins, and are converged to about 5%, except beside narrow peaks and in dips. Those at the Fermi level are averaged over about 0.1 eV, so beside a steep edge they take in its tail."], "caution": "Some of these results are doubtful; see the notes after them.", "values": {"filled_shells": {"Pd 4d": {"electrons_per_atom": 9.7, "centre_eV": -3.33, "lower_mark_eV": -3.9, "upper_mark_eV": -2.5}}, "states_at_the_fermi_level_per_eV_per_atom": 0.35, "mean_states_per_eV_per_atom_in_ranges_from_the_fermi_level": {"−1.5 to 0 eV": 0.39, "−0.3 to 0 eV": 0.4, "0 to 0.3 eV": 0.31, "0 to 1.5 eV": 0.32}, "shares_at_the_fermi_level_percent": {"Pd 4d": 3, "the rest": 97}, "states_at_the_fermi_level_per_eV_per_atom_of_its_element": {"Pd 4d": 0.085}}, "structure": {"cell": {"a": 8.455, "b": 7.361, "c": 9.305}, "sites": [["Mg", "8e", 0.1752, 0, 0], ["Mg", "8f", 0, 0.3372, 0.0872], ["Mg", "8g", 0.1829, 0.7083, 0.25], ["Pd", "4c", 0, 0.0319, 0.25]], "relaxed_in": "r²SCAN", "starting_structure": "a calculated one from the Alexandria database"}, "ground_state": {"method": "r²SCAN", "program": "our DFT code", "energy_above_hull_meV_per_atom": 6, "magnetic_order": "none"}, "notes_on_the_results": {"notes": ["Within 1.5 eV of the Fermi level the density of states, per eV and atom and averaged over about 0.1 eV, is highest (0.43) at −0.55 eV. Within 1.5 eV of the Fermi level it is lowest (0.28) at +0.90 eV.", "The rest of the states lies in shells that aren't named, such as most elements' outer s, or in no orbital, as between the atoms. At the Fermi level it is so large that the named shells are a poor description. Most metals' empty p shells aren't projected on, so their neighbours' counts and shares take in part of that weight."]}, "run_times": {"this_property": ["Our DFT code, r²SCAN single point with density of states (14 atoms, 196 k-points, 1,008-point k-mesh for the density of states): 27 s on 16 vCPUs (AMD EPYC)."]}}